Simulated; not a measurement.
{"formula": "BaV2TeO8", "space_group": "P2_1/c", "property": "point defect", "of": {"defect": "Sb on Te's site"}, "method": {"name": "HSE06 supercell at one k-point, with the atoms held where r²SCAN left them after a search in PBEsol, and corrected for its size", "program": "VASP 6.6.1, with our DFT code for the band gap and the permittivities, and pydefect 0.10.1 for the correction"}, "notes": ["Charges from +1 to −1 were calculated, in a supercell of 96 atoms whose images lie 11.2 Å apart. There, at one mean-value k-point, away from Γ, VASP relaxed nine defect structures with PBEsol, and then, with r²SCAN, the best at each charge that the defect held. A relaxation stops, often at its first step in the second functional, once it is predicted to gain under 4 meV more in the first or 8 meV in the second, and that gain is counted. One that runs out of steps may have up to 50 meV left. The size correction (after Kumagai and Oba) uses a static permittivity of 8 to 21 by axis.", "VASP then ran HSE06 on three of the defect's structures and on the perfect cell, with the atoms held. Those are the states that were stable in r²SCAN or might become so, and the hybrid hasn't tested any other charge. The valence-band top is the perfect cell's highest level, moved by r²SCAN's step from its k-point to the true top, and the gap of 3.9 eV is HSE06's by our DFT code. These values leave out spin–orbit coupling, which hardly changes the ground state's gap.", "Only the nearest neighbours are listed, so longer bonds may be left out.", "In such a compound of V, HSE06's gap may be too wide as well as too narrow, and the levels' depths err with it.", "The remaining notes are on the crystal's structure and ground state.", "In our tests on thirteen oxides of pentavalent V, the gap in r²SCAN was from 13% narrower than the measured one to 30% wider, and more often wider."], "caution": "Some of these results are doubtful; see the notes after them.", "values": {"host_band_gap_eV": 3.88, "stable_charges": null, "transition_levels": [{"charges": "+1/-1", "above_valence_band_eV": null, "below_conduction_band_eV": null}]}, "structure": {"cell": {"a": 9.675, "b": 5.625, "c": 14.302, "beta": 111.8}, "sites": [["Ba", "4e", 0.2533, 0.1867, 0.161], ["V", "4e", 0.0185, 0.1508, 0.3649], ["V", "4e", 0.494, 0.1595, 0.4124], ["Te", "4e", 0.2161, 0.6666, 0.4079], ["O", "4e", 0.0674, 0.1277, 0.2662], ["O", "4e", 0.0749, 0.6202, 0.937], ["O", "4e", 0.1043, 0.0994, 0.941], ["O", "4e", 0.1638, 0.6712, 0.1733], ["O", "4e", 0.3457, 0.6126, 0.5439], ["O", "4e", 0.3626, 0.1372, 0.8595], ["O", "4e", 0.3737, 0.543, 0.9543], ["O", "4e", 0.487, -0.0103, 0.6807]], "relaxed_in": "r²SCAN", "starting_structure": "a measured one from the Crystallography Open Database"}, "ground_state": {"method": "r²SCAN", "program": "our DFT code", "energy_above_hull_meV_per_atom": 3, "magnetic_order": "none"}, "notes_on_the_results": {"notes": ["The study in r²SCAN has these doubts. At a charge of −1, but for the move of the conduction-band bottom to HSE06's, electrons are bound hardly more deeply than in the perfect crystal, if at all, and may lie on the host. So that charge isn't counted. Whether a charge more negative than +1 is stable isn't known, since that turns on an energy that this method can't give. The hybrid ran only on its structures, so a level beside a charge of −1 isn't settled here either.", "As the Fermi level rises through the gap, the defect's charge seems to go from +1 to −1. (+1/−1) isn't settled, and came out 2.07 eV above the valence-band top and 1.81 eV below the conduction-band bottom. It takes more than one electron at once (negative U), and there the charge 0 lies 0.56 eV higher.", "Counting from the valence-band top, the study from r²SCAN's energies, in the same gap, has (+1/−1) at 1.97 eV. Not all of that study's levels are settled.", "At a charge of −1, it has 4 O at 2.01 to 2.29 Å, where Te had 4 O at 1.91 to 2.16 Å. At a charge of +1, it has 6 O at 1.97 to 2.02 Å, where Te had 4 O at 1.91 to 2.16 Å, and lies 0.3 Å off the site, and one O atom has moved 1.1 Å towards the defect's site.", "At a charge of +1, HSE06 leaves a force of 0.8 eV/Å, net of any in the perfect cell, on an atom, so that state might gain up to some tenths of an eV by relaxing."], "on_the_method": {"known_error": "Twenty donors' levels were 0.13 eV from measured ones on average, but the eight deeper than 0.1 eV were 0.3 off and the worst 1.2."}}, "run_times": {"this_property": ["Our DFT code, r²SCAN single point (48 atoms, 12 k-points): 24 s on 4 vCPUs (AMD EPYC).", "Our DFT code, HSE06 single point with band energies (48 atoms, 12 k-points, bands at 1 k-point): 4.2 min on 32 vCPUs (AMD EPYC).", "Our DFT code, r²SCAN single point with band energies (48 atoms, 30 k-points, bands at 4 k-points): 15 s on 16 vCPUs (AMD EPYC).", "Our DFT code, r²SCAN DFPT Γ-point phonons, permittivity and Born charges with their ground state (48 atoms, 24 k-points, further k-points of its own for the field's response): 4.9 min on 16 vCPUs (AMD EPYC).", "pydefect, finite-size charge corrections, 10 runs: 2 to 3 s each on 4 vCPUs, summing to 25 s.", "Its runs, timed or not, include those on the perfect crystal, and the semilocal search for the defect's structures."]}}